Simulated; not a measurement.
{"formula": "LaPdSb", "space_group": "P6_3/mmc", "property": "electron–phonon coupling and superconductivity", "method": {"name": "An attempt at harmonic phonons and their coupling to the electrons by linear response in r²SCAN, without spin–orbit coupling", "program": "dft", "known_error": "In our tests, several metals that have been made had an imaginary phonon in PBEsol, and of the 48 that didn't, three had one in r²SCAN."}, "notes": ["The second relaxation and the linear response have no dispersion forces."], "structure": {"cell": {"a": 4.612, "c": 8.206}, "sites": [["La", "2a", 0, 0, 0], ["Pd", "2c", "1/3", "2/3", 0.25], ["Sb", "2d", "1/3", "2/3", 0.75]], "relaxed_in": "r²SCAN+rVV10", "starting_structure": "a calculated one from the Materials Project"}, "values": {"electron_phonon_coupling_lambda": null, "superconducting_temperature_K": null}, "ground_state": {"method": "r²SCAN+rVV10", "program": "dft", "energy_above_hull_meV_per_atom": 0, "magnetic_order": "none"}, "notes_on_the_results": {"notes": ["No value is given. In r²SCAN it has an imaginary harmonic phonon, of 2.6i meV at Γ. The crystal may distort, or be held by its atoms' own motion, or the functional may be wrong. A mode this small can also come from too few k-points. In that phonon, Pd has 67% of the atoms' mean square displacement and Sb 31%. That displacement is 100% along c. Of the mean square motion between Pd and its nearest neighbours (Sb), nearly all is across the bonds. For the linear response, the crystal was first relaxed again in r²SCAN, where its volume is 1.5% larger."]}, "run_times": {"this_property": ["r²SCAN single point, 2 runs (6 atoms): 5 s (75 k-points) and 12 s (726 k-points) on 4 vCPUs (AMD EPYC).", "r²SCAN relaxation (6 atoms, 320 k-points, 4 steps): 12 s on 4 vCPUs (AMD EPYC).", "r²SCAN DFPT electron–phonon coupling with its ground state, Boltzmann resistivity and Eliashberg equations, stopped early after an imaginary phonon (6 atoms, 144 k-points, 18-point q-mesh): 95 s on 16 vCPUs (AMD EPYC).", "Together these used 27 vCPU-minutes."]}}